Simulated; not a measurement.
{"formula": "Sr2NbVO6", "space_group": "I4/m", "property": "magnetic ground state among collinear orders", "method": {"name": "r²SCAN+U (U = 1 eV on V)", "program": "dft", "known_error": "On oxides and halides with a U in our tests, it told rightly whether a magnet has a net moment or is an antiferromagnet in 158 of 184, missed measured ordered moments by 0.3 μB on average, and gave an order to 10 of 11 that really have none. Its competing phases and elements may have used one too. Put on one zero, their energies agreed within 0.13 meV per atom in nine of ten, but about one magnetic run in fifty ended in another state."}, "notes": ["The moments are spins alone, and a site's is that within a sphere whose radius is about 0.4 of its atom's shortest bond.", "In our tests on oxides, the gap in r²SCAN with a U missed measured ones by 0.5 eV on average, and was about as often too wide as too narrow.", "With a U, an order of the d orbitals can distort a crystal far more than it really does."], "caution": "Some of these results are doubtful; see the notes after them.", "structure": {"cell": {"a": 5.546, "c": 8.082}, "sites": [["Sr", "4d", 0, 0.5, 0.25], ["Nb", "2a", 0, 0, 0], ["V", "2b", 0, 0, 0.5], ["O", "4e", 0, 0, 0.2454], ["O", "8h", 0.2149, 0.2863, 0]], "relaxed_in": "r²SCAN+U (U = 1 eV on V)", "starting_structure": "a calculated one from the Alexandria database"}, "values": {"magnetic_order": "antiferromagnetic", "kind_of_order_is_decided_in_this_method": true, "net_moment_μB_per_formula_unit": 0.0, "site_moments_μB": {"V": [1.44, -1.44]}, "list_of_orders": [{"order": "the ground state's order (spins opposed in 3/5 of the V–V pairs at 5.60 Å and all at 5.65 Å)", "energy_meV_per_magnetic_atom": -23}, {"order": "spins opposed in 3/5 of the V–V pairs at 5.60 Å and half at 5.65 Å", "energy_meV_per_magnetic_atom": -21}, {"order": "spins opposed in 7/10 of the V–V pairs at 5.60 Å and half at 5.65 Å", "energy_meV_per_magnetic_atom": -21}, {"order": "spins opposed in half of the V–V pairs at 5.60 Å and all at 5.65 Å", "energy_meV_per_magnetic_atom": -20}, {"order": "parallel spins", "energy_meV_per_magnetic_atom": 0}]}, "ground_state": {"method": "r²SCAN+U", "program": "dft", "energy_above_hull_meV_per_atom": 0}, "notes_on_the_results": {"notes": ["By their coarse meshes of k-points, the list's energies can be several meV off.", "The crystal's relaxation began in space group C2/m with 10 atoms in the primitive cell, and ended within 0.03 Å of the higher symmetry of space group I4/m.", "Spins are parallel out to 5.55 Å, and opposed in all of the V–V pairs at 5.63 Å and in none at 7.84 Å. The spins form alternating (001) layers, 4.0 Å apart.", "This is the lowest state found from ten collinear starts. The list's distances and energies, per V, are from rougher runs with fewer k-points, on the structure relaxed from parallel spins. With the two compared states relaxed and with the full k-points, this state lies 48 meV per V below parallel spins. The list leaves out further states, from −20 up. In the list, the state at 0 is a metal.", "This order ends lower than in the list, after a relaxation that strains the crystal by up to 1.7% and shifts atoms by up to 0.21 Å.", "The electrons with a U may settle in several states, and this is the lowest that a search found in this cell. The orbitals with a U have less symmetry than the starting structure, and the atoms were free to follow."]}}